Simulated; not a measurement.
{"formula": "V3GaC2", "space_group": "P6_3/mmc", "property": "orbital make-up of the electronic states", "method": {"name": "r²SCAN, with Löwdin's projections of the states", "program": "our DFT code", "known_error": "In our tests on 61 crystals, our DFT code and VASP agreed within 0.05 eV on a centre and 1 point on a share nine times in ten, but another choice of orbitals often changes a share by 10 to 60% of itself, and typically moves a centre by 0.1 eV, or by 0.3 for an early metal's d and 0.7 for a metal's p."}, "notes": ["Our DFT code projects the states on free atoms' orbitals, made orthogonal by Löwdin's method, and our own script averages over energy, so counts and shares are approximate.", "A shell's centre is the mean energy of the middle 80% of its filled states, over all its element's atoms, and its marks are the means around their 10% and 90% points. Its count includes its share of the bonds, so a formally empty shell has one too.", "Energies are from the Fermi level, and states are counted down to −17 eV. A shell may have gaps between its marks, so its centre is a mean and needn't be a level. Weight in a distant band can pull a mark far out, and the centre too.", "Densities of states are of both spins, and are converged to about 5%, except beside narrow peaks and in dips. Those at the Fermi level are averaged over about 0.1 eV, so beside a steep edge they take in its tail.", "The rest of the states lies in shells that aren't named, such as most elements' outer s, or in no orbital, as between the atoms. Most metals' empty p shells aren't projected on, so their neighbours' counts and shares take in part of that weight."], "values": {"filled_shells": {"V 3d": {"electrons_per_atom": 3.9, "centre_eV": -3.14, "lower_mark_eV": -7.4, "upper_mark_eV": -0.5}, "Ga 4s": {"electrons_per_atom": 1.1, "centre_eV": -6.75, "lower_mark_eV": -9.8, "upper_mark_eV": -3.3}, "Ga 4p": {"electrons_per_atom": 2.3, "centre_eV": -3.67, "lower_mark_eV": null, "upper_mark_eV": -1.6}, "C 2p": {"electrons_per_atom": 3.3, "centre_eV": -4.81, "lower_mark_eV": -6.6, "upper_mark_eV": -3.2}}, "states_at_the_fermi_level_per_eV_per_atom": 0.57, "mean_states_per_eV_per_atom_in_ranges_from_the_fermi_level": {"−1.5 to 0 eV": 0.38, "−0.3 to 0 eV": 0.42, "0 to 0.3 eV": 0.58, "0 to 1.5 eV": 0.96}, "shares_at_the_fermi_level_percent": {"V 3d": 93, "C 2p": 4, "Ga 4p": 2, "the rest": 1}, "states_at_the_fermi_level_per_eV_per_atom_of_its_element": {"V 3d": 1.06, "Ga 4s": 0.005, "Ga 4p": 0.071, "C 2p": 0.066}}, "structure": {"cell": {"a": 2.919, "c": 17.603}, "sites": [["V", "2a", 0, 0, 0], ["V", "4f", "1/3", "2/3", 0.1303], ["Ga", "2b", 0, 0, 0.25], ["C", "4f", "1/3", "2/3", 0.57]], "relaxed_in": "r²SCAN", "starting_structure": "a calculated one, made by putting other elements into a structure from the Materials Project or the Crystallography Open Database and relaxing it with the learned potential PET-OMat"}, "ground_state": {"method": "r²SCAN", "program": "our DFT code", "energy_above_hull_meV_per_atom": 0, "magnetic_order": "none"}, "notes_on_the_results": {"notes": ["Part of Ga 4p lies far down, among the s bands, which pull its lower mark down to −8.4 eV, so that isn't given as a value.", "Within 1.5 eV of the Fermi level the density of states, per eV and atom and averaged over about 0.1 eV, is highest (1.51) at the upper end of that range. Within 1.5 eV of the Fermi level it is lowest (0.30) at −1.15 eV."]}, "run_times": {"this_property": ["Our DFT code, r²SCAN single point with density of states (12 atoms, 588 k-points, 2,704-point k-mesh for the density of states): 11 s on 16 vCPUs (AMD EPYC)."]}}